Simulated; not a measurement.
{"formula": "PdSeO3", "space_group": "C2/m", "property": "spin–orbit splittings at the band edges", "method": {"name": "r²SCAN with spin–orbit coupling", "program": "dft", "known_error": "In our tests on 11 semiconductors with no atom heavier than tellurium, r²SCAN's split-off energies were typically 5% under the measured ones (in Carrier and Wei, arXiv:cond-mat/0403409), while its gaps are usually too narrow, and its spin splittings have had only one test against measurement (Sakano et al., arXiv:1205.3005)."}, "notes": ["The bands, and so the gap, were made self-consistent with spin–orbit coupling, with no atom moved.", "The crystal has an inversion, which with time reversal keeps every level twofold, so no band's spins are split."], "caution": "The crystal's structure or ground state is in some doubt; see the notes after the results.", "values": {"r²SCAN_gap_without_the_coupling_eV": 0.74, "r²SCAN_gap_with_the_coupling_eV": 0.72, "valence_top_at": "Γ", "conduction_bottom_at": "Γ", "valence_spin_splitting_meV": 0, "valence_spin_splitting_coefficient_α_eV_Å": 0, "conduction_spin_splitting_meV": 0, "conduction_spin_splitting_coefficient_α_eV_Å": 0}, "measured": ["Measured on PdSeO3 (P21/m): optical gap 2.71 eV (nanostructure, 2 layers, UV-vis absorption)."], "structure": {"cell": {"a": 6.582, "b": 7.082, "c": 7.017, "beta": 117.35}, "sites": [["Pd", "4e", 0.25, 0.25, 0], ["Se", "4i", 0.1691, 0, 0.3556], ["O", "4i", 0.1136, 0, 0.8655], ["O", "8j", 0.2244, 0.3083, 0.7096]], "relaxed_in": "r²SCAN+rVV10", "starting_structure": "a calculated one from the Materials Project"}, "ground_state": {"method": "r²SCAN+rVV10", "program": "dft", "energy_above_hull_meV_per_atom": 7, "magnetic_order": "none"}, "notes_on_the_results": {"notes": ["Without the coupling, neither edge is a threefold level that lies clear of the other bands, so no split-off energy is given.", "The remaining notes are on the crystal's structure and ground state.", "In our tests on compounds of Rh, Ir, Pd, Pt or Au with oxygen or a halogen, so narrow a gap in r²SCAN+rVV10 was typically 45 to 65% narrower than HSE06's, which may itself be too wide."]}, "run_times": {"this_property": ["r²SCAN single point, 2 runs (10 atoms): 7 s (64 k-points) and 10 s (288 k-points) on 4 vCPUs (AMD EPYC).", "r²SCAN single point with band energies (10 atoms, 144 k-points, bands at 258 k-points): 8 s on 16 vCPUs (AMD EPYC).", "r²SCAN single point with band energies (10 atoms, 144 k-points, bands at 22 k-points): 7 s on 4 vCPUs (AMD EPYC).", "r²SCAN+SOC single point with band energies (10 atoms, 128 k-points, with a search for the band edges over many further k-points): 13 s on 16 vCPUs (AMD EPYC).", "Together these used 7.2 vCPU-minutes."]}}